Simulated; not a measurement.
{"formula": "Ca4SiN", "space_group": "Cmcm", "property": "magnetic moments under pressure", "method": {"name": "r²SCAN+rVV10, from cells of slightly less and more volume with the shape and atoms relaxed, at 0 K", "program": "dft", "known_error": "In our tests of r²SCAN on three strongly magnetic metals, the net moment's fall with pressure was within 12% of the measured one in two of them, but three times too small in YFe₂, and in 29 crystals whose d ln m/d ln V was 1 or more, another meta-GGA found no magnetic order in half, and typically differed by a factor of two in the rest."}, "notes": ["Its molecules, chains or layers are only weakly bound to one another, so the modulus, and any slope per GPa, is rough.", "The remaining notes are on the crystal's structure and ground state.", "r²SCAN+rVV10 can give a metal moments that are too large, or that the real one lacks, and can choose the wrong order."], "caution": "Some of these results are doubtful; see the notes after them.", "values": {"log_moment_slope_with_log_volume": 0.09, "hydrostatic_bulk_modulus_GPa": 27.5}, "structure": {"cell": {"a": 4.759, "b": 18.548, "c": 6.766}, "sites": [["Ca", "4a", 0, 0, 0], ["Ca", "4c", 0, 0.4161, 0.25], ["Ca", "8f", 0, 0.1735, 0.0069], ["Si", "4c", 0, 0.5967, 0.25], ["N", "4c", 0, 0.9063, 0.25]], "relaxed_in": "r²SCAN+rVV10", "starting_structure": "a calculated one from the Alexandria database"}, "ground_state": {"method": "r²SCAN+rVV10", "program": "dft", "energy_above_hull_meV_per_atom": 47, "magnetic_order": "ferromagnetic", "kind_of_order_is_decided_in_this_method": false}, "notes_on_the_results": {"notes": ["With 2% less and more volume (steps of 0.02 in ln V), and the shape and atoms relaxed, in the same magnetic order, the pressure changes by +0.57 and −0.53 GPa, which is a bulk modulus of 27.5 GPa. Each 1% of volume changes a by 0.01%, b by 0.76% and c by 0.23%.", "The integral of the spin density's size, which is 0.17 μB per atom, changes by −0.14% when squeezed and by +0.23% when stretched, so d ln m/d ln V is 0.09. The net moment changes by +0.002 and −0.001 μB per formula unit.", "In this method a strain lowers the structure's energy, so it is mechanically unstable, and these results are for it with its symmetry kept.", "The remaining notes are on the crystal's structure and ground state.", "The magnetic order is undecided, since a rougher run with opposed spins, which are slight within the atomic spheres, ended near or below parallel spins and wasn't followed up."]}, "run_times": {"this_property": ["r²SCAN+rVV10 relaxation in a fixed cell, 6 runs (12 atoms, 360 k-points, spin-polarised): from 22 s (1 step) to 53 s (4 steps) on 16 vCPUs, summing to 3.8 min."]}}